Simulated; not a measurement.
{"formula": "K2Ag2SnSe4", "space_group": "P2/c", "property": "Bader charges", "method": {"name": "r²SCAN+rVV10, with Bader's analysis of the density", "program": "our DFT code", "known_error": "In our tests on over 100 crystals, our DFT code's and VASP's mean charges of an element differed by 0.01 e in the median, and by about 0.3 e at most, in perchlorates, where our DFT code's match a calculation with all the electrons."}, "notes": ["A Bader charge is not an oxidation state: in a salt it's usually smaller, and in an alloy it also counts how the atoms share the space.", "Our own script averages the atoms' charges, and gives any maximum of the density on a bond between two like atoms of a non-metal or metalloid to those atoms.", "The values leave out spin–orbit coupling.", "The remaining notes are on the crystal's structure and ground state.", "r²SCAN+rVV10 puts Cu's and Ag's filled d levels too high, so such a compound's gap is typically 0.6 to 1.1 eV too narrow, and can close."], "values": {"mean_charges_e": {"K": 0.82, "Ag": 0.26, "Sn": 1.27, "Se": -0.86}, "mean_basin_volumes_Å3": {"K": 22.0, "Ag": 22.2, "Sn": 20.2, "Se": 34.7}}, "structure": {"cell": {"a": 7.582, "b": 5.812, "c": 12.249, "beta": 113.65}, "sites": [["K", "2a", 0, 0, 0], ["K", "2e", 0, 0.4759, 0.25], ["Ag", "4g", 0.5019, 0.2495, 0.0298], ["Sn", "2f", 0.5, 0.7489, 0.25], ["Se", "4g", 0.2629, 0.0294, 0.8092], ["Se", "4g", 0.2638, 0.4762, 0.5739]], "relaxed_in": "r²SCAN+rVV10", "starting_structure": "a measured one from the Crystallography Open Database"}, "ground_state": {"method": "r²SCAN+rVV10", "program": "our DFT code", "energy_above_hull_meV_per_atom": 0, "magnetic_order": "none"}, "run_times": {"this_property": ["Our DFT code, r²SCAN+rVV10 single point with Bader charges (18 atoms, 80 k-points): 19 s on 16 vCPUs (AMD EPYC)."]}}